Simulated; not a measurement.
{"formula": "C13H12Cl2O5", "space_group": "P2_1", "property": "spin–orbit splittings at the band edges", "method": {"name": "r²SCAN with spin–orbit coupling", "program": "dft", "known_error": "In our tests on 11 semiconductors with no atom heavier than tellurium, r²SCAN's split-off energies were typically 5% under the measured ones (in Carrier and Wei, arXiv:cond-mat/0403409), while its gaps are usually too narrow, and its spin splittings have had only one test against measurement (Sakano et al., arXiv:1205.3005)."}, "notes": ["The bands, and so the gap, were made self-consistent with spin–orbit coupling, with no atom moved.", "Coordinates of k are in the reciprocal axes of the conventional cell.", "The remaining notes are on the crystal's structure and ground state.", "In a crystal of molecules, the gap in r²SCAN+rVV10 was typically 35 to 45% narrower than by G₀W₀ in our tests."], "structure": {"cell": {"a": 9.368, "b": 6.53, "c": 10.441, "beta": 100.68}, "sites": [["C", "2a", 0.0169, 0, 0.3338], ["C", "2a", 0.1069, 0.4897, 0.7843], ["C", "2a", 0.1654, 0.9927, 0.2949], ["C", "2a", 0.2913, 0.986, 0.5338], ["C", "2a", 0.2911, 0.9903, 0.405], ["C", "2a", 0.304, 0.4864, 0.2055], ["C", "2a", 0.3089, 0.494, 0.3383], ["C", "2a", 0.4254, 0.9854, 0.6255], ["C", "2a", 0.4307, 0.9785, 0.7597], ["C", "2a", 0.4547, 0.9705, 0.0309], ["C", "2a", 0.4344, 0.4786, 0.1571], ["C", "2a", 0.4447, 0.4919, 0.4251], ["C", "2a", 0.4493, 0.4941, 0.5623], ["H", "2a", 0.0029, 0.8663, 0.3937], ["H", "2a", 0.0462, 0.2906, 0.3759], ["H", "2a", 0.1719, 0.8567, 0.2347], ["H", "2a", 0.1781, 0.1244, 0.2328], ["H", "2a", 0.2113, 0.507, 0.7549], ["H", "2a", 0.1892, 0.9834, 0.568], ["H", "2a", 0.2126, 0.5136, 0.4813], ["H", "2a", 0.2009, 0.4881, 0.1383], ["H", "2a", 0.3304, 0.9734, 0.7968], ["H", "2a", 0.389, 0.8353, 1], ["H", "2a", 0.3903, 0.1085, 0.0045], ["H", "2a", 0.4944, 0.9663, 0.1356], ["O", "2a", -0.0043, 0.1758, 0.407], ["O", "2a", 0.1839, 0.5052, 0.3846], ["O", "2a", 0.3422, 0.4965, 0.6154], ["O", "2a", 0.4183, 0.9931, 0.3573], ["O", "2a", 0.4175, 0.4727, 0.0267], ["Cl", "2a", 0.0932, 0.6952, 0.8955], ["Cl", "2a", 0.1074, 0.2466, 0.8624]], "relaxed_in": "r²SCAN+rVV10", "starting_structure": "a measured one from the Crystallography Open Database"}, "values": {"r²SCAN_gap_without_the_coupling_eV": 3.13, "r²SCAN_gap_with_the_coupling_eV": 3.13, "valence_top_at": "zone-boundary point k = (0.5, 0, −0.5)", "conduction_bottom_at": "zone-boundary point k = (0.5, 0, −0.5)", "valence_spin_splitting_meV": 0, "valence_spin_splitting_coefficient_α_eV_Å": "under 0.05", "conduction_spin_splitting_meV": 0, "conduction_spin_splitting_coefficient_α_eV_Å": "under 0.05"}, "ground_state": {"method": "r²SCAN+rVV10", "program": "dft", "energy_above_hull_meV_per_atom": 246, "magnetic_order": "none"}, "notes_on_the_results": {"notes": ["Without the coupling, the valence edge at the zone-boundary point k = (0.5, 0, −0.5) has three levels within 287 meV. With it, the second pair of levels there lies 196 meV lower than the first, and the third 287 meV lower. The closest fit to one threefold level has a split-off energy of under 1 meV. That doesn't count as a value, since unrelated levels can fit so small an energy by chance.", "Without the coupling, the conduction edge isn't a threefold level that lies clear of the other bands, so it gets no split-off energy.", "Spins at the valence edge: the band's two branches lie within 1 meV of each other. Near the zone-boundary point k = (0.5, 0, −0.5) they have no splitting that is linear in k, or one with a coefficient under 0.05 eV Å.", "Spins at the conduction edge: the band's two branches lie within 1 meV of each other. Near the zone-boundary point k = (0.5, 0, −0.5) they have no splitting that is linear in k, or one with a coefficient under 0.05 eV Å.", "The remaining notes are on the crystal's structure and ground state.", "Its volume ends 6% smaller than in the measured structure from which it began. The calculation leaves out thermal and zero-point expansion."]}, "run_times": {"this_property": ["r²SCAN single point, 2 runs (64 atoms): 14 s (18 k-points) and 65 s (60 k-points) on 16 vCPUs.", "r²SCAN single point with band energies, 2 runs (64 atoms, 18 k-points): 29 s (bands at 28 k-points) and 43 s (bands at 44 k-points) on 16 vCPUs (Intel Xeon).", "r²SCAN+SOC single point with band energies (64 atoms, 18 k-points, with a search for the band edges over many further k-points): 4.3 min on 16 vCPUs (Intel Xeon).", "Together these used 1.8 vCPU-hours."]}}